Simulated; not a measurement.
{"formula": "PdGa2Br4Cl4", "space_group": "C2/m", "property": "band gap", "method": {"name": "HSE06, without phonons or spin–orbit coupling, but for the values that name the coupling", "program": "dft", "known_error": ""}, "notes": ["If this gap lies between the filled and the empty d levels of Pd, excitations within that shell can absorb light far below it.", "Coordinates of k are in the reciprocal axes of the conventional cell."], "values": {"band_gap_eV": 2.89, "gap_type": "direct", "valence_top_at": "zone-boundary point k = (0.5, 0.5, 0)", "conduction_bottom_at": "zone-boundary point k = (0.5, 0.5, 0)", "least_direct_gap_eV": 2.89, "band_gap_with_spin_orbit_eV": 2.83}, "structure": {"cell": {"a": 12.263, "b": 7.412, "c": 6.871, "beta": 92.68}, "sites": [["Pd", "2a", 0, 0, 0], ["Ga", "4i", 0.211, 0, 0.3405], ["Br", "8j", 0.1178, 0.2326, 0.1537], ["Cl", "4i", 0.1601, 0, 0.6356], ["Cl", "4i", 0.3833, 0, 0.3162]], "relaxed_in": "r²SCAN+rVV10", "starting_structure": "a calculated one from the Open Quantum Materials Database"}, "ground_state": {"method": "r²SCAN+rVV10", "program": "dft", "energy_above_hull_meV_per_atom": 1, "band_gap_eV": 1.67, "magnetic_order": "none"}, "notes_on_the_results": {"notes": ["The valence bands are as high at the zone-boundary point k = (0.5, 0.5, −0.5), to within 0.01 eV.", "The gap with spin–orbit coupling is HSE06's, less the 0.06 eV that the coupling takes from the gap in r²SCAN on this structure."]}, "run_times": {"this_property": ["HSE06 single point with band energies (11 atoms, 36 k-points, bands at 6 k-points): 33 s on 16 vCPUs (Intel Xeon).", "r²SCAN single point, 2 runs (11 atoms): 18 s (30 k-points) and 21 s (135 k-points) on 4 vCPUs (Intel Xeon).", "r²SCAN single point with band energies, 2 runs (11 atoms, 30 k-points): 10 s (bands at 76 k-points) and 10 s (bands at 67 k-points) on 16 vCPUs (Intel Xeon).", "r²SCAN+SOC single point with band energies (11 atoms, 30 k-points, with a search for the band edges over many further k-points): 25 s on 16 vCPUs (Intel Xeon).", "Together these used 23 vCPU-minutes.", "Of these, the runs added for a study of the band edges with spin–orbit coupling (methods run: r²SCAN, r²SCAN+SOC) used 15 vCPU-minutes.", "A calculation may also rest on runs that weren't added for it."]}}